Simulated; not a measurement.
{"property": "hyperfine couplings of a paramagnetic defect, as ESR and ENDOR would see them", "host": "4H-SiC", "formula": "SiC", "defect": "a vacancy of Si next to an interstitial F", "symbol": "v_Si–F_i", "charge": -1, "spin_S": "1", "lies_on": "the hexagonal site of Si", "method": "Every coupling is calculated by DFT, and not measured, in the plane-wave PAW program VASP 6.6.1 (a patched build), with the tensors as in Szász, Hornos, Marsman and Gali (Phys. Rev. B 88, 075202). Each is under its method's name: the screened hybrid HSE06; DD-PBE0, an unscreened hybrid with a share of 1/ε∞ = 0.151 of exact exchange (with ε∞ from r²SCAN in our DFT code); the meta-GGA r²SCAN; or the GGA PBEsol. With less exact exchange a trapped carrier tends to spread further. The cell has 160 sites, on r²SCAN's lattice from our DFT code, with the Γ point alone, a cutoff of 400 eV and the PAW files C, F and Si_GW. The starting structure and the spin came from an earlier search over sites, shapes and spins, in r²SCAN and HSE06 in our DFT code. HSE06 relaxed it at that spin, aiming at forces under 0.05 eV/Å. Each method was then made self-consistent at that one structure and spin, from HSE06's orbitals. To show the one k-point's error, which is probably smaller in the hybrids, PBEsol was also run on a 2×2×2 Monkhorst–Pack mesh. The contact term includes VASP's perturbative term for the core's polarisation at C and F, which VASP finds with a GGA's potential in every method. It leaves out the frozen core's polarisation at Si. The calculation is scalar-relativistic, with no spin–orbit coupling, and so has no g shift and no orbital term. It has no vibrations either. Nuclear spins, moments and abundances are from EasySpin's table, after Stone (IAEA INDC(NDS)-0658 and 0650).", "lab_check": "For nuclei other than transition-metal guests' own, the method passed its check against 73 measured couplings of 45 centres: HSE06's median error in a coupling's size was 7%, with 65 within 30%. DD-PBE0's was 7%, r²SCAN's 10% and PBEsol's 19%. HSE06's median error in 16 measured quadrupole couplings' sizes was 8%, and 58 of 71 centres had the point group of their source's model. Signs weren't checked, and many of the measured values were read from abstracts or from others' tables. Another 8 measured centres have no finished calculation.", "known_error": "In tests in HSE06 on a few centres, the largest coupling of the atom with the most spin changed by up to 7% in a cell twice as large (5 centres, in SiC, AlN, Si₃N₄ and HfO₂), by up to 3% with a higher cutoff and finer grids (9 centres), and by under 1% when relaxed further (10). In the first two of those tests, weaker couplings changed by up to 11% and 6%. All of those were at the Γ point. For five more centres in smaller cells of InGaZnO₄, In₂O₃ and ZnO, three of them at a mean-value point, the higher cutoff and finer grids changed none by over 4%. In narrower gaps the spin reaches further, and the errors are larger: for Se⁺ in Si, in PBEsol, 512 sites on a mesh changed the nearest Si's coupling by about 20%, and a weaker one by over a factor of two. Each PAW file was tested on a few small radicals or free ions, against all-electron X2C in PySCF in the same functional, with the coupling's operator by our own code. Each isotope below has VASP's error in a for the worst test with s-like spin, and for the worst with pure p or d spin, whose a comes from polarisation alone, where there was such a test. Those errors are percentages of the all-electron HSE06 value, and a positive one lies on the side away from zero. With p or d spin, much of r²SCAN's and PBEsol's difference from HSE06 in a is this error in the core's treatment, so b and the atoms' spins compare the functionals more fairly. The field gradients weren't tested in that way. Quadrupole couplings of B, Zn, Ga, Ge and In may be somewhat off. Searching 61 defects again, with three times the random moves, found a lower state at 7 of their 183 stable charges (4%).", "definitions": "Couplings are for H = S·A·I, with the state's whole spin S, and include the sign of the isotope's magnetic moment. The isotropic part a is the contact term. The axial part b is half of the dipolar principal value of largest size, so an axial tensor has a + 2b along its axis and a − b across it. At g = 2, 28.0 MHz splits a line by 1 mT. Vzz is the electric field gradient's principal value of largest size, and η is |Vxx − Vyy|/|Vzz|. In the methods other than HSE06, b and Vzz are from the principal values whose axes lie nearest to HSE06's. An atom's spin is the net spin, in electrons, of all the space that is nearer to it than to any other atom, so a vacancy's is shared among its neighbours. The parts by angular momentum are those within its PAW sphere, which misses much of a diffuse orbital and can take in some of a neighbour's. Places are in Å from the defect's middle. They and the axes are in the Cartesian frame of the primitive cell below. A small v is a vacancy.", "notes": ["Another state, with Sz = 0, was relaxed too, and in HSE06 lies 0.05 eV above this one. That one has opposed spins, and so is a mixture of spin states, whose own energies usually lie further apart."], "structure_in_HSE06": {"in_words": "One F lies 0.67 Å from a 4-fold site of Si, with 1 C at 1.43 Å.", "atoms_as_element_x_y_z_spin": ["F 0.00 0.00 0.00 0.08", "C 0.01 -1.36 -0.44 -0.01", "C -1.72 1.63 -0.42 0.55", "C 1.75 1.64 -0.42 0.55", "C 0.01 0.63 2.40 0.50", "Si 0.01 -1.21 -2.31 0.00", "Si -1.56 -2.10 0.28 0.00", "Si 1.58 -2.09 0.28 0.00"]}, "spin_on_all_atoms_by_element": {"HSE06": {"C": 1.84, "F": 0.08, "Si": 0.08}, "DD-PBE0": {"C": 1.81, "F": 0.08, "Si": 0.1}, "r²SCAN": {"C": 1.85, "F": 0.08, "Si": 0.07}, "PBEsol": {"C": 1.74, "F": 0.1, "Si": 0.16}, "PBEsol on the mesh": {"C": 1.74, "F": 0.1, "Si": 0.16}}, "isotopes": {"¹⁹F": {"I": "1/2", "γ/2π_MHz/T": 40.078, "natural_abundance_percent": 100.0, "tests_on_radicals": {"with s-like spin": {"all_electron_a_in_HSE06_MHz": 999, "VASP's_error_percent": {"HSE06": -1, "r²SCAN": 7, "PBEsol": 0}}, "with pure p spin": {"all_electron_a_in_HSE06_MHz": 153, "VASP's_error_percent": {"HSE06": 32, "r²SCAN": 205, "PBEsol": 59}}, "VASP's_error_in_b_in_HSE06_percent": 1}}, "¹³C": {"I": "1/2", "γ/2π_MHz/T": 10.708, "natural_abundance_percent": 1.07, "tests_on_radicals": {"with s-like spin": {"all_electron_a_in_HSE06_MHz": 288, "VASP's_error_percent": {"HSE06": 1, "r²SCAN": 9, "PBEsol": 5}}, "with pure p spin": {"all_electron_a_in_HSE06_MHz": 83.2, "VASP's_error_percent": {"HSE06": 5, "r²SCAN": 40, "PBEsol": 19}}, "VASP's_error_in_b_in_HSE06_percent": 3}}, "²⁹Si": {"I": "1/2", "γ/2π_MHz/T": -8.465, "natural_abundance_percent": 4.6832, "tests_on_radicals": {"with s-like spin": {"all_electron_a_in_HSE06_MHz": -416, "VASP's_error_percent": {"HSE06": 1, "r²SCAN": -5, "PBEsol": 2}}, "with pure p spin": {"all_electron_a_in_HSE06_MHz": -145, "VASP's_error_percent": {"HSE06": 3, "r²SCAN": -15, "PBEsol": 8}}, "VASP's_error_in_b_in_HSE06_percent": -1}}}, "about_the_shells": "No symmetry was imposed on the runs. The approximate point group has those of the crystal's operations that keep the nearby atoms within 0.07 Å (0.2 Å in a flexible network, if its bonds match), and the main spins and their couplings within 15%, in HSE06 or on a mesh if one was run. Spins and tensors are averaged over it, since the supercell and its k-point often have less symmetry than the defect. Where they split like nuclei by more than that, the group found is too low. A shell is the nuclei of one element that lie about as far from the defect's middle and whose principal values match within about 5% of the largest, by symmetry or by chance. Its values are their mean, and its place, neighbours and axis are those of one of them. Only the defect's own atoms, those with the most spin and the most strongly coupled are given, and none that lies nearly as close to the defect's image in the next cell. The values are for one frozen structure, whose spin can be gathered on fewer atoms than ESR finds. A real centre that hops or tunnels between like distortions shows their average, and one on another of the host's sites may differ.", "approximate_point_group": "Cs", "shells": [{"nucleus": "¹⁹F", "count": 1, "role": "the defect's own", "place_Å": "0.00 0.00 0.00", "from_the_nearest_atom_with_the_most_spin_Å": 2.41, "neighbours": "1 C at 1.43 Å", "spin_on_each_atom": {"HSE06": 0.078, "DD-PBE0": 0.083, "r²SCAN": 0.083, "PBEsol": 0.095, "PBEsol on the mesh": 0.098}, "spin_in_its_sphere_in_HSE06": {"s": -0.001, "p": 0.068}, "isotropic_a_MHz": {"HSE06": -83.6, "DD-PBE0": -72.2, "r²SCAN": -31.0, "PBEsol": -46.2, "PBEsol on the mesh": -42.2}, "core's_part_of_a_in_HSE06_MHz": -58.4, "axial_b_MHz": {"HSE06": -30.7, "DD-PBE0": -33.0, "r²SCAN": -32.1, "PBEsol": -37.4, "PBEsol on the mesh": -39.2}, "principal_values_in_HSE06_MHz": [-145, -53.2, -52.6], "axis_of_b_in_HSE06": "0.00 0.95 0.32"}, {"nucleus": "¹³C", "count": 3, "role": "the one with the most spin in HSE06", "place_Å": "-1.72 1.63 -0.42", "neighbours": "3 Si at 1.81 to 1.83 Å", "spin_on_each_atom": {"HSE06": 0.53, "DD-PBE0": 0.513, "r²SCAN": 0.526, "PBEsol": 0.472, "PBEsol on the mesh": 0.469}, "spin_in_its_sphere_in_HSE06": {"s": 0.024, "p": 0.276}, "isotropic_a_MHz": {"HSE06": 55.6, "DD-PBE0": 50.8, "r²SCAN": 71.9, "PBEsol": 43.9, "PBEsol on the mesh": 44.1}, "core's_part_of_a_in_HSE06_MHz": -27.7, "axial_b_MHz": {"HSE06": 24.3, "DD-PBE0": 23.6, "r²SCAN": 24.9, "PBEsol": 21.3, "PBEsol on the mesh": 21.2}, "principal_values_in_HSE06_MHz": [104, 31.5, 31.1], "axis_of_b_in_HSE06": "0.82 -0.47 0.32"}, {"nucleus": "²⁹Si", "count": 2, "place_Å": "-1.52 3.29 0.28", "from_the_nearest_atom_with_the_most_spin_Å": 1.81, "neighbours": "4 C at 1.81 to 1.90 Å", "spin_on_each_atom": {"HSE06": 0.004, "DD-PBE0": 0.006, "r²SCAN": 0.002, "PBEsol": 0.01, "PBEsol on the mesh": 0.01}, "spin_in_its_sphere_in_HSE06": {"s": -0.003, "p": -0.006, "d": 0.009}, "isotropic_a_MHz": {"HSE06": 13.5, "DD-PBE0": 12.1, "r²SCAN": 12.8, "PBEsol": 9.82, "PBEsol on the mesh": 9.79}, "axial_b_MHz": {"HSE06": 0.23, "DD-PBE0": 0.19, "r²SCAN": 0.22, "PBEsol": 0.11, "PBEsol on the mesh": 0.1}, "principal_values_in_HSE06_MHz": [14.0, 13.5, 13.1], "axis_of_b_in_HSE06": "-0.59 0.80 -0.07"}, {"nucleus": "²⁹Si", "count": 4, "place_Å": "-3.06 0.62 0.28", "from_the_nearest_atom_with_the_most_spin_Å": 1.82, "neighbours": "4 C at 1.82 to 1.90 Å", "spin_on_each_atom": {"HSE06": 0.006, "DD-PBE0": 0.007, "r²SCAN": 0.004, "PBEsol": 0.01, "PBEsol on the mesh": 0.011}, "spin_in_its_sphere_in_HSE06": {"s": -0.003, "p": -0.006, "d": 0.008}, "isotropic_a_MHz": {"HSE06": 12.7, "DD-PBE0": 11.4, "r²SCAN": 12.2, "PBEsol": 9.15, "PBEsol on the mesh": 9.23}, "axial_b_MHz": {"HSE06": 0.26, "DD-PBE0": 0.21, "r²SCAN": 0.24, "PBEsol": 0.16, "PBEsol on the mesh": 0.16}, "principal_values_in_HSE06_MHz": [13.2, 12.6, 12.3], "axis_of_b_in_HSE06": "0.94 -0.33 -0.06"}, {"nucleus": "²⁹Si", "count": 2, "place_Å": "-1.52 1.51 2.79", "from_the_nearest_atom_with_the_most_spin_Å": 1.81, "neighbours": "4 C at 1.81 to 1.91 Å", "spin_on_each_atom": {"HSE06": 0.004, "DD-PBE0": 0.006, "r²SCAN": 0.003, "PBEsol": 0.011, "PBEsol on the mesh": 0.01}, "spin_in_its_sphere_in_HSE06": {"s": -0.003, "p": -0.006, "d": 0.007}, "isotropic_a_MHz": {"HSE06": 12.3, "DD-PBE0": 11.4, "r²SCAN": 11.9, "PBEsol": 9.77, "PBEsol on the mesh": 9.33}, "axial_b_MHz": {"HSE06": -0.26, "DD-PBE0": -0.27, "r²SCAN": -0.26, "PBEsol": -0.27, "PBEsol on the mesh": -0.26}, "principal_values_in_HSE06_MHz": [12.8, 12.4, 11.8]}, {"nucleus": "²⁹Si", "count": 1, "place_Å": "0.01 -1.14 2.79", "from_the_nearest_atom_with_the_most_spin_Å": 1.82, "neighbours": "4 C at 1.82 to 1.90 Å", "spin_on_each_atom": {"HSE06": 0.008, "DD-PBE0": 0.009, "r²SCAN": 0.006, "PBEsol": 0.012, "PBEsol on the mesh": 0.012}, "spin_in_its_sphere_in_HSE06": {"s": -0.003, "p": -0.005, "d": 0.008}, "isotropic_a_MHz": {"HSE06": 11.7, "DD-PBE0": 10.8, "r²SCAN": 11.5, "PBEsol": 9.11, "PBEsol on the mesh": 8.66}, "axial_b_MHz": {"HSE06": 0.29, "DD-PBE0": 0.25, "r²SCAN": 0.28, "PBEsol": 0.15, "PBEsol on the mesh": 0.15}, "principal_values_in_HSE06_MHz": [12.3, 11.7, 11.2]}, {"nucleus": "¹³C", "count": 2, "place_Å": "3.10 4.20 -0.35", "from_the_nearest_atom_with_the_most_spin_Å": 2.89, "neighbours": "4 Si at 1.87 to 1.90 Å", "spin_on_each_atom": {"HSE06": 0.026, "DD-PBE0": 0.027, "r²SCAN": 0.027, "PBEsol": 0.029, "PBEsol on the mesh": 0.031}, "spin_in_its_sphere_in_HSE06": {"s": 0.003, "p": 0.014}, "isotropic_a_MHz": {"HSE06": 7.33, "DD-PBE0": 7.34, "r²SCAN": 8.36, "PBEsol": 7.5, "PBEsol on the mesh": 6.92}, "core's_part_of_a_in_HSE06_MHz": -1.32, "axial_b_MHz": {"HSE06": 1.47, "DD-PBE0": 1.49, "r²SCAN": 1.53, "PBEsol": 1.52, "PBEsol on the mesh": 1.64}, "principal_values_in_HSE06_MHz": [10.3, 5.88, 5.84], "axis_of_b_in_HSE06": "0.65 0.74 -0.16"}, {"nucleus": "¹³C", "count": 1, "place_Å": "0.01 -1.18 4.70", "from_the_nearest_atom_with_the_most_spin_Å": 2.93, "neighbours": "4 Si at 1.87 to 1.90 Å", "spin_on_each_atom": {"HSE06": 0.023, "DD-PBE0": 0.023, "r²SCAN": 0.023, "PBEsol": 0.026, "PBEsol on the mesh": 0.025}, "spin_in_its_sphere_in_HSE06": {"s": 0.002, "p": 0.012}, "isotropic_a_MHz": {"HSE06": 6.66, "DD-PBE0": 6.65, "r²SCAN": 7.48, "PBEsol": 6.72, "PBEsol on the mesh": 5.76}, "core's_part_of_a_in_HSE06_MHz": -1.07, "axial_b_MHz": {"HSE06": 1.24, "DD-PBE0": 1.27, "r²SCAN": 1.29, "PBEsol": 1.32, "PBEsol on the mesh": 1.28}, "principal_values_in_HSE06_MHz": [9.14, 5.46, 5.38], "axis_of_b_in_HSE06": "0.00 -0.36 0.93"}], "zero_field_splitting": {"about": "It's for H = D(Sz² − S(S+1)/3) + E(Sx² − Sy²), and has only the electrons' magnetic dipole interaction, in one spin-polarised determinant. That leaves out spin–orbit coupling, which matters beside heavier atoms, or where two spins share one atom or a diatomic. It isn't corrected for spin contamination, which can change it by tens of per cent. A D or an E under about 150 MHz can be wholly the supercell's, and where E is near D/3, D's sign means little. Unless symmetry makes it zero, a small E beside a large D is rough, and is given only as a bound. It missed its check against 8 measured centres in diamond, SiC and h-BN: HSE06's median error in D's size was 42%, with 6 too large, and PBEsol's was 23%.", "D_MHz": {"HSE06": 1898, "DD-PBE0": 1797, "r²SCAN": 2002, "PBEsol": 1677}, "size_of_E_MHz": {"HSE06": 148, "DD-PBE0": 109, "r²SCAN": 136, "PBEsol": 56}, "axis_in_HSE06": "0.00 0.93 0.36"}, "agreement_between_methods": {"about": "Each is against HSE06. The overlap is 1 − Σ|s − s′|/Σ(|s| + |s′|) over all atoms, and is 1 where their spins are the same. The counts and the mean are over the shells above that have a principal value of 5 MHz or more in HSE06, and the mean is of the changes' sizes, in the principal value whose axis lies nearest to that of HSE06's largest.", "DD-PBE0": {"overlap_of_the_atoms'_spins": 0.98, "shells_with_the_same_sign_of_a": "8 of 8", "same_strongest_shell": true, "mean_change_in_the_largest_principal_value_percent": 6}, "r²SCAN": {"overlap_of_the_atoms'_spins": 0.98, "shells_with_the_same_sign_of_a": "8 of 8", "same_strongest_shell": false, "mean_change_in_the_largest_principal_value_percent": 11}, "PBEsol": {"overlap_of_the_atoms'_spins": 0.92, "shells_with_the_same_sign_of_a": "8 of 8", "same_strongest_shell": true, "mean_change_in_the_largest_principal_value_percent": 18}}, "host_crystal": {"space_group": "P6_3mc", "primitive_cell_Å": ["3.0779 0.0000 0.0000", "-1.5390 2.6655 0.0000", "0.0000 0.0000 10.0772"], "supercell_matrix": [[0, 4, 0], [2, -1, -1], [-5, -2, 0]], "nearest_image_Å": 12.3}, "run_times": ["a rough start in PBEsol or PBEsol+U, an HSE06 relaxation, and the couplings in HSE06 and then in the three other methods, and in PBEsol on a mesh, in VASP (160 atoms): 4,566 s on 16 vCPUs (AMD EPYC).", "a rough start in PBEsol or PBEsol+U and an HSE06 relaxation of the other state, in VASP (160 atoms): 3,399 s on 16 vCPUs (Intel Xeon)."]}